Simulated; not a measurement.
{"material": "an amorphous solid of 14.7% Na₂O, 16.2% K₂O, 18.4% BaO, 50.7% P₂O₅ by moles", "nominal_atomic_percent": {"Ba": 3.79, "K": 6.71, "Na": 6.08, "O": 62.49, "P": 20.92}, "how_its_cells_were_made": "The learned potential PET-MAD-S 1.6 cooled 6 melts of about 101 atoms (starting temperature 2500 to 2800 K) at 55 to 62 K/ps, with its pressure corrected to DFT's, to 45% of their starting temperature, and then to 300 K in a few ps. VASP, in r²SCAN+rVV10 without spin, then relaxed each glass's atoms and volume at 0 K. Springs kept the hot anions from pairing. So fast a quench leaves more disorder than a real glass has, and the composition may really crystallise or unmix.", "cells": 6, "density": {"method": "The volume that VASP's r²SCAN+rVV10 gave after the learned potential's quench.", "known_error": "It was 4% from the measured density (root mean square) in 45 oxide glasses and dense films.", "g_per_cm3": 2.91}, "thermal_conductivity": {"method": "Calculated by the harmonic theory of Allen and Feldman, in r²SCAN+rVV10 without spin, by our plane-wave PAW DFT code. That relaxed each cell's atoms again at its volume, to 0.003 eV/Å, and found its force constants by perturbation theory, at 500 eV and Γ. They were interpolated to 4×4×4 wavevectors, with the long-ranged forces of the Born charges. A mode's diffusivity sums its couplings to the others by the heat flux, and we gave that sum's delta function a Gaussian's standard deviation of 1.2 meV, which is four spacings of the lower half of the modes. The modes have Bose–Einstein statistics, and the structure is frozen at every temperature. Anharmonicity, the long free paths of sound waves, any electrons' heat and a film's interfaces are left out.", "known_error": "It usually reads low, and it failed its check on films. For about 55 bulk oxide glasses at room temperature, it gave a median 0.8 of the measured value, and 0.65 to 1.1 for eight in ten. About a quarter of those were measured as diffusivities, which we multiplied by our own heat capacities. For 19 oxide and nitride films the median was 0.8 too, but that range was 0.5 to 1.6, and it predicted the changes between one laboratory's films no better than assuming none. In–Zn and In–Ga–Zn oxides read 0.45 to 0.75, and no oxide of Hf or Zr could be checked. Other temperatures are nearly unchecked, and the cold values can be much lower still, as Si₃N₄'s was at 100 K.", "numerical_tests": "In tests on three to fourteen oxide cells each, other k-points, a higher cutoff or HSE06 moved the value at 300 K by under 2%. Twice the atoms moved Al₂O₃'s by 2%, and SiO₂'s by −1 ± 8%. VASP's force constants, with our own sum, agreed within 3% in two cells.", "cautions": ["Some of these results are doubtful; see the notes after them."], "at_300_k_w_per_m_k": 0.408, "its_standard_error_over_the_cells": 0.006, "by_cell_at_300_k_w_per_m_k": {"1": 0.429, "2": 0.392, "3": 0.41, "4": 0.416, "5": 0.389, "6": 0.41}, "thermal_diffusivity_at_300_k_mm2_per_s": 0.216, "by_temperature_w_per_m_k": {"100 K": 0.292, "150 K": 0.34, "200 K": 0.369, "250 K": 0.391, "300 K": 0.408, "400 K": 0.433, "500 K": 0.449, "600 K": 0.461}, "notes_on_the_results": {"cautions": ["In cells 1, 3 and 5, some interpolated modes away from Γ are imaginary, and are left out."]}}, "minimum_thermal_conductivity": {"method": "Cahill and Pohl's formula, for comparison, with the speeds of sound from Voigt's averages of VASP's r²SCAN+rVV10 elastic constants. For those a learned potential proposed how the ions follow a strain.", "known_error": "For about 75 oxides and nitrides, the value at 300 K was a median 1.0 times the measured one, and 0.7 to 1.6 for eight in ten. Such cells' Young's moduli average about a fifth under the measured ones, so the speeds are probably a tenth low.", "longitudinal_and_transverse_speeds_km_per_s": [3.93, 2.04], "at_300_k_w_per_m_k": 0.7, "at_high_temperature_w_per_m_k": 0.74}, "thermodynamics": {"method": "Our harmonic sums over the same r²SCAN+rVV10 modes of our DFT code, at constant volume.", "known_error": "They weren't checked against measurements. They leave out anharmonicity, expansion, the glass transition and the configurational entropy.", "heat_capacity_j_per_g_k": {"100 K": 0.319, "150 K": 0.434, "200 K": 0.523, "250 K": 0.593, "300 K": 0.65, "400 K": 0.736, "500 K": 0.795, "600 K": 0.836}, "vibrational_entropy_at_300_k_j_per_k_and_mole_of_atoms": 20.4, "zero_point_energy_mev_per_atom": 88.2}, "vibrations": {"method": "Our sums over the same harmonic r²SCAN+rVV10 modes and Allen–Feldman diffusivities of our DFT code, with the cells pooled. A participation ratio is 1 where all atoms share a mode's energy equally.", "known_error": "They weren't checked against measurements. In four cells of various glasses, VASP's wavenumbers agreed within about 5 cm⁻¹ (root mean square). So small a cell describes the lowest band poorly, and overstates a localised mode's participation ratio.", "columns": ["per cent of the modes", "their mean diffusivity in mm²/s", "per cent of the conductivity at 300 K", "their mean participation ratio at Γ", "per cent of the infrared intensity at Γ, by the Born charges of every cell"], "by_wavenumber_per_cm": {"0 to 100": [13.8, 0.477, 45.0, 0.32, 1.1], "100 to 200": [19.4, 0.254, 32.8, 0.32, 4.2], "200 to 300": [10.8, 0.117, 7.9, 0.24, 2.4], "300 to 400": [9.3, 0.063, 3.2, 0.21, 1.5], "400 to 500": [9.1, 0.081, 3.4, 0.27, 10.3], "500 to 600": [9.2, 0.115, 4.3, 0.28, 7.2], "600 to 700": [3.1, 0.038, 0.4, 0.13, 2.6], "700 to 800": [4.4, 0.059, 0.7, 0.14, 5.8], "800 to 900": [2.1, 0.123, 0.5, 0.08, 10.3], "900 to 1000": [2.9, 0.178, 0.8, 0.11, 13.4], "1000 to 1100": [4.2, 0.066, 0.3, 0.1, 11.1], "1100 to 1200": [5.4, 0.089, 0.4, 0.14, 9.7], "1200 to 1300": [4.1, 0.078, 0.2, 0.08, 13.9], "1300 to 1400": [2.4, 0.143, 0.2, 0.09, 6.5]}}, "dielectric_response": {"method": "Perturbation theory in r²SCAN+rVV10 by our DFT code, on a shifted 2×2×2 mesh, with the ions' part from the harmonic modes at Γ. One soft mode can dominate that part in a cell, so these are medians over every cell.", "known_error": "These weren't themselves checked against measurements. In 356 oxide cells both constants were a median 2% above those of a method in VASP, whose static constant erred by about 25% against measured oxides. That one was 1.6 to 1.8 times too high for five of nine films with much La or Zr, and only 0.4 to 0.6 of the four highest measured constants, those of Nb₂O₅, SrTa₂O₆, LaLuO₃ and a bismuth borate.", "electronic_dielectric_constant": 2.35, "static_dielectric_constant": 6.9, "mean_born_charges_e": {"Ba": 2.64, "K": 1.21, "Na": 1.12, "O": -1.49, "P": 3.25}}, "run_times": ["r²SCAN+rVV10 relaxation, perturbation theory with a field and Allen–Feldman sums in our DFT code, 6 runs (99 to 101 atoms): 460 to 575 s each on 16 vCPUs (AMD EPYC)."]}